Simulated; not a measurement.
{"formula": "SrAgBr6", "space_group": "P-1", "property": "effective masses", "method": {"name": "r²SCAN+rVV10 without spin–orbit coupling or phonons, as the bare bands' conductivity masses, averaged over each edge's carriers at 300 K", "program": "The DFT code and BoltzTraP2 26.3.1"}, "notes": ["A carrier's mass is the harmonic mean over directions.", "The distance to the next band is the least at one k-point, among the states within 0.1 eV of the edge.", "The moments are held in their order, which a real crystal may have lost at 300 K. Another order, even of nearly the same energy, can halve or double a heavy mass.", "Values are capped at 50 mₑ. A heavier mass is only rough, and the interpolation's noise can make it far too light.", "The remaining notes are on the crystal's structure and ground state.", "r²SCAN+rVV10 can choose the wrong magnetic order, or give one to a crystal that really has none."], "caution": "Some of these results are doubtful; see the notes after them.", "values": {"electron_mass_mₑ": 11, "electron_masses_by_direction_mₑ": {"along [11−1]": 4.5, "at 19° from a": 19, "along [011]": "over 50"}, "electron_density_of_states_mass_mₑ": 12, "effective_density_of_conduction_states_at_300_K_per_cm3": 1e+21, "distance_to_the_next_conduction_band_of_its_spin_eV": 1.47, "hole_mass_mₑ": 3.1, "hole_masses_by_direction_mₑ": {"at 12° from [11−1]": 1.2, "at 22° from the normal to the bc plane": 15, "at 7° from [1−1−1]": 21}, "hole_density_of_states_mass_mₑ": 5.2, "effective_density_of_valence_states_at_300_K_per_cm3": 2.9e+20, "distance_to_the_next_valence_band_of_its_spin_eV": 0.31}, "structure": {"cell": {"a": 4.602, "b": 7.689, "c": 7.697, "alpha": 98.83, "beta": 89.22, "gamma": 93.37}, "sites": [["Ag", "1a", 0, 0, 0], ["Sr", "1e", 0.5, 0.5, 0], ["Br", "2i", 0.0168, 0.6834, 0.8329], ["Br", "2i", 0.4309, 0.0982, 0.8005], ["Br", "2i", 0.4667, 0.3731, 0.5753]], "relaxed_in": "r²SCAN+rVV10", "starting_structure": "a calculated one from the Alexandria database"}, "ground_state": {"method": "r²SCAN+rVV10", "program": "dft", "energy_above_hull_meV_per_atom": 56, "magnetic_order": "antiferromagnetic"}, "notes_on_the_results": {"notes": ["Electrons: 4.49 mₑ along [11−1], 19.1 at 19° from a and 110 along [011], with a harmonic mean of 10.6. Their density-of-states mass, with all bands and valleys, is 12.0 mₑ. At the edge's own wavevector, the next band of its spin lies 1.62 eV higher. Among the states within 0.1 eV of the edge, that vertical distance falls to about 1.47 eV.", "The gap of these bands, 0.38 eV, is well under HSE06's, 1.04, so their edges may be other states than the real ones, or have other shapes.", "The magnetic cell is twice as large as the crystal's primitive cell. That folds the bands, so the next band can be the same one, brought from another wavevector.", "The interpolation failed our checks on a uniform k-mesh of 96 points, so these masses are from one of 288, with any finer points near the band edges.", "The remaining notes are on the crystal's structure and ground state.", "In r²SCAN+rVV10, a gap as narrow as this crystal's is often half the real one, or less."], "on_the_method": {"known_error": "We have no test on magnets or on bands as narrow as its electrons' and holes', whose masses depend strongly on the functional, and whose real carriers often hop as small polarons."}}, "run_times": {"this_property": ["r²SCAN+rVV10 single point with band energies, 14 runs (16 atoms, 80 k-points, spin-polarised): from 10 s (bands at 1 k-point) to 2.8 min (bands at 389 k-points) on 16 vCPUs, summing to 16 min.", "BoltzTraP2, band interpolation and Boltzmann transport, 2 runs (16 atoms, 6 bands): 6 s (583 irreducible k-points) and 23 s (1,682 irreducible k-points) on 4 vCPUs (AMD EPYC).", "Together these used 4.3 vCPU-hours."]}}